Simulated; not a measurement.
{"formula": "TaNS", "space_group": "R-3m", "property": "spin–orbit splittings at the band edges", "method": {"name": "r²SCAN with spin–orbit coupling", "program": "dft", "known_error": "In our tests on 11 semiconductors with no atom heavier than tellurium, r²SCAN's split-off energies were typically 5% under the measured ones (in Carrier and Wei, arXiv:cond-mat/0403409), while its gaps are usually too narrow, and its spin splittings have had only one test against measurement (Sakano et al., arXiv:1205.3005)."}, "notes": ["The bands, and so the gap, were made self-consistent with spin–orbit coupling, with no atom moved.", "The crystal has an inversion, which with time reversal keeps every level twofold, so no band's spins are split.", "Coordinates of k are in the reciprocal axes of the conventional cell."], "caution": "The crystal's structure or ground state is in some doubt; see the notes after the results.", "values": {"r²SCAN_gap_without_the_coupling_eV": 1.05, "r²SCAN_gap_with_the_coupling_eV": 0.97, "valence_top_at": "zone-boundary point k = (0, 0, 1.5)", "conduction_bottom_at": "zone-boundary point k = (0, 0, 1.5)", "valence_spin_splitting_meV": 0, "valence_spin_splitting_coefficient_α_eV_Å": 0, "conduction_spin_splitting_meV": 0, "conduction_spin_splitting_coefficient_α_eV_Å": 0}, "structure": {"cell": {"a": 3.433, "c": 27.318}, "sites": [["Ta", "6c", 0, 0, 0.217], ["N", "6c", 0, 0, 0.1384], ["S", "6c", 0, 0, 0.391]], "relaxed_in": "r²SCAN+rVV10", "starting_structure": "a calculated one from the Alexandria database"}, "ground_state": {"method": "r²SCAN+rVV10", "program": "dft", "energy_above_hull_meV_per_atom": 0, "magnetic_order": "none"}, "notes_on_the_results": {"notes": ["Without the coupling, neither edge is a threefold level that lies clear of the other bands, so no split-off energy is given.", "The remaining notes are on the crystal's structure and ground state.", "The crystal's relaxation moved far from the starting structure.", "At its size, the gap in r²SCAN+rVV10 is typically 20 to 40% too narrow, by our tests, and can be under half the real one."]}, "run_times": {"this_property": ["r²SCAN single point, 2 runs (6 atoms): 5 s (98 k-points) and 7 s (432 k-points) on 4 vCPUs (AMD EPYC).", "r²SCAN single point with band energies, 3 runs (6 atoms, 98 k-points): from 4 s (bands at 12 k-points) to 9 s (bands at 89 k-points) on 4 vCPUs (AMD EPYC), summing to 18 s.", "r²SCAN+SOC single point with band energies (6 atoms, 98 k-points, with a search for the band edges over many further k-points): 7 s on 16 vCPUs (AMD EPYC).", "Together these used 3.9 vCPU-minutes."]}}